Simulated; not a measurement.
{"material": "Os on AlSb(001)", "family": "semiconductors under one contact", "design": {"semiconductor": "AlSb", "face": "(001)", "contact": "Os"}, "name": "Os on AlSb(001)", "semiconductor": "AlSb", "semiconductor_face": "(001)", "contact": "Os", "contact_structure": "hcp", "contact_space_group": "P6_3/mmc", "spin": "none, so any magnetic order is left out", "terminating_element": null, "segregated_element": null, "method": "Periodic cells of alternating semiconductor and contact, each with two interfaces and its own orientation of the contact, which takes the strain. The learned potential PET-MAD chose each cell's endings and arrangement. Our DFT code then relaxed all but the semiconductor's middle in r²SCAN (PAW, 480 eV). A barrier joins r²SCAN's Fermi level to the bulk's HSE06 band edges through the electrostatic potential in that middle, with spin–orbit coupling in the valence edge. It and the interface energy are means of the cell's two interfaces. The interface energy is against the bulk semiconductor and the strained contact, whose strain energy is the learned potential's, at the chemical potentials given, which are in the middle of any range that is left free, and against the pure element for any added atoms. That with no reservoir has each cell at the potentials that favour it least, of those that the two crystals allow. A relaxation has settled once its forces are under 0.12 eV/Å and the next step promises under 0.03 eV, or once they are under 0.35 eV/Å and two steps have gained under 0.03 eV.", "check_against_measurements": {"summary": "The calculated electron barriers were compared with 84 published values, for cleanly laid metals and a few silicides on 16 semiconductors, and their difference between two semiconductors under one contact was 0.42 eV off (root mean square), or 0.38 eV without two partly finished cases. Diamond, SiC, GaN and ZnO were then set aside, as their barriers had been 0.6 to 1.2 eV off in separate checks of changing the contact, and on the other eleven it was 0.30 eV off, against 0.58 eV for predicting none, with barriers that were 0.16 eV too low on average, and nearly 0.4 eV on ZnS, ZnTe and CdTe. The difference between two contacts on one III–V crystal was worse than predicting none, and so was that between two nitrides or other such compounds on Si or Ge. On Ge, counting a later comparison, six of the seven contacts that were calculated under 0.35 eV measure 0.49 to 0.60. The ordered alloys, InAs, GaSb, AlSb, AlP, BP, BAs, BeTe, CdSe, the polar faces of CdS, compound contacts on any of these but Si and Ge, hole barriers, interface energies and the effect of changing the face are unchecked.", "properties": {"electron barrier": {"bar": "missed, with an error in a change of 0.42 eV, against a bar of 0.40 and 1.50 for predicting no change, once two partly finished cases are counted", "least_change_taken_as_resolved": "0.45 eV"}}, "failed": {"a barrier's change between two contacts on one III–V crystal": "an error in a change of 0.22 eV, against a bar of 0.40 and 0.17 for predicting no change", "a barrier's change between two nitrides or other such compounds on Si or Ge": "an error in a change of 0.36 eV, against a bar of 0.40 and 0.26 for predicting no change"}}, "notes": ["every interface is clean and at 0 K; the search lets the outer 3 to 4 Å of each crystal mix, which for a reactive metal can take up most or all of the contact, as that may be only 11 Å thick", "the search is short and can miss the lowest arrangement, and the barriers have no image lowering or band bending", "the k-mesh is shifted to leave out the zone's centre, so states at a band's very edge aren't sampled; a negative barrier means that the Fermi level lies in the band, and its size is rough", "VASP supplied the band edges' small steps from the k-mesh to the true extrema, and the spin–orbit shift"], "caution": "Some of these results are doubtful; see the notes after them.", "electron_barrier_eV": 0.93, "hole_barrier_eV": 0.64, "hse06_band_gap_eV": 1.57, "interface_energy_J_per_m2": 1.45, "interface_energy_with_no_reservoir_J_per_m2": 1.48, "values_are": "means over the cells", "cells_without_a_result": 0, "barrier_standard_error_eV": 0.11, "barrier_standard_error_is": "from these cells' scatter", "chemical_potentials_against_the_elements_eV": {"Al": -0.27, "Sb": -0.27, "Os": 0.0}, "cells": [{"contact_face": "(0001)", "contact_strains_percent": [1.0, -2.9], "area_angstrom2": 95.5, "formula": "Al40Os117Sb40", "electron_barrier_eV": 0.96, "hole_barrier_eV": 0.61, "interface_energy_J_per_m2": 1.66, "k_mesh": [4, 4, 1], "largest_force_eV_per_angstrom": 0.112, "relaxation_settled": true, "thickest_mixed_layer_angstrom": 0.1, "contact_atoms": 117, "contact_atoms_over_3.6_angstrom_from_the_semiconductors": 81, "structure_from_the_learned_potential": {"lattice_angstrom": [[4.37, 8.74, 0.0], [-8.74, 4.37, 0.0], [-1.281, 6.001, 40.61]], "species": ["Os", "Os", "Os", "Os", "Os", "Os", "Os", "Os", "Os", "Os", "Os", "Os", "Os", "Os", "Os", "Os", "Os", "Os", "Os", "Os", "Os", "Os", "Os", "Os", "Os", "Al", "Os", "Al", "Os", "Os", "Al", "Sb", "Al", "Sb", "Sb", "Sb", "Sb", "Al", "Al", "Al", "Al", "Al", "Sb", "Sb", "Sb", "Sb", "Sb", "Al", "Al", "Al", "Al", "Al", "Sb", "Sb", "Sb", "Sb", "Sb", "Al", "Al", "Al", "Al", "Al", "Sb", "Sb", "Sb", "Sb", "Sb", "Al", "Al", "Al", "Al", "Al", "Sb", "Sb", "Sb", "Sb", "Sb", "Al", "Al", "Al", "Al", "Al", "Sb", "Sb", "Sb", "Sb", "Sb", "Al", "Al", "Al", "Al", "Al", "Sb", "Sb", "Sb", "Sb", "Sb", "Al", "Sb", "Sb", "Sb", "Sb", "Sb", "Al", "Al", "Al", "Al", "Os", "Os", "Os", "Os", "Al", "Os", "Os", "Os", "Os", "Os", "Os", "Os", "Os", "Os", "Os", "Os", "Os", "Os", "Os", "Os", "Os", "Os", "Os", "Os", "Os", "Os", "Os", "Os", "Os", "Os", "Os", "Os", "Os", "Os", "Os", "Os", "Os", "Os", "Os", "Os", "Os", "Os", "Os", "Os", "Os", "Os", "Os", "Os", "Os", "Os", "Os", "Os", "Os", "Os", "Os", "Os", "Os", "Os", "Os", "Os", "Os", "Os", "Os", "Os", "Os", "Os", "Os", "Os", "Os", "Os", "Os", "Os", "Os", "Os", "Os", "Os", "Os", "Os", "Os", "Os", "Os", "Os", "Os", "Os", "Os", "Os", "Os", "Os", "Os", "Os"], "cartesian_positions_angstrom": [[2.439, 6.535, -14.586], [-3.671, 11.779, -14.578], [-4.27, 9.175, -14.586], [-1.654, 10.03, -14.567], [0.4, 8.293, -14.561], [-3.368, 2.166, -14.557], [-4.849, 6.541, -14.572], [-0.178, 5.687, -14.555], [-2.798, 4.779, -14.553], [-2.232, 7.421, -14.543], [-7.463, 5.663, -14.533], [1.858, 3.92, -14.537], [-0.762, 3.034, -14.516], [-5.426, 3.9, -14.516], [3.021, 9.161, -14.485], [-1.238, 4.55, -12.461], [-3.349, 6.22, -12.461], [-5.322, 8.014, -12.444], [-3.876, 3.65, -12.434], [-5.894, 5.416, -12.43], [-8.494, 4.512, -12.422], [1.347, 5.395, -12.424], [0.774, 2.738, -12.416], [-0.716, 7.159, -12.382], [1.971, 7.989, -12.383], [-0.048, 9.753, -12.384], [-2.783, 8.904, -12.371], [-4.771, 10.664, -12.361], [-1.795, 1.894, -12.304], [-2.105, 11.47, -12.33], [0.754, 6.747, -10.343], [-2.39, 7.214, -10.178], [-1.986, 10.06, -10.198], [-2.252, 3.722, -10.121], [1.966, 4.059, -10.127], [-6.516, 4.279, -10.056], [2.242, 9.106, -9.948], [-4.37, 8.712, -8.696], [-0.173, 8.986, -8.608], [-0.147, 4.274, -8.469], [-4.352, 4.324, -8.467], [-8.682, 4.366, -8.482], [-4.361, 2.222, -6.848], [-4.382, 6.576, -6.987], [-4.367, 10.869, -7.018], [0.01, 2.144, -6.895], [-0.009, 6.63, -7.07], [2.185, 6.555, -5.408], [-2.185, 2.185, -5.408], [-2.185, 6.555, -5.408], [-2.185, 10.925, -5.408], [-6.555, 6.555, -5.408], [2.185, 8.74, -3.863], [-2.185, 4.37, -3.863], [-2.185, 8.74, -3.863], [-6.555, 4.37, -3.863], [2.185, 4.37, -3.863], [-4.37, 8.74, -2.318], [0.0, 0.0, -2.318], [0.0, 4.37, -2.318], [0.0, 8.74, -2.318], [-4.37, 4.37, -2.318], [-4.37, 10.925, -0.772], [0.0, 2.185, -0.772], [0.0, 6.555, -0.772], [-4.37, 2.185, -0.772], [-4.37, 6.555, -0.772], [-2.185, 6.555, 0.772], [-2.185, 10.925, 0.772], [-6.555, 6.555, 0.772], [2.185, 6.555, 0.772], [-2.185, 2.185, 0.772], [-2.185, 8.74, 2.318], [-6.555, 4.37, 2.318], [2.185, 4.37, 2.318], [2.185, 8.74, 2.318], [-2.185, 4.37, 2.318], [0.0, 4.37, 3.863], [0.0, 8.74, 3.863], [-4.37, 4.37, 3.863], [-4.37, 8.74, 3.863], [-4.37, 13.11, 3.863], [0.0, 6.555, 5.408], [-4.37, 2.185, 5.408], [-4.37, 6.555, 5.408], [-4.37, 10.925, 5.408], [0.0, 2.185, 5.408], [-6.532, 6.538, 6.923], [2.186, 6.562, 6.988], [-2.236, 2.183, 6.942], [-2.177, 6.702, 7.004], [-2.148, 10.818, 7.039], [-5.803, 4.369, 8.33], [1.915, 4.328, 8.374], [-2.708, 4.408, 8.357], [1.748, 8.769, 8.474], [-2.408, 8.731, 8.764], [-0.34, 8.513, 10.524], [0.445, 1.98, 10.681], [0.191, 5.82, 10.701], [-3.984, 6.68, 10.779], [-5.144, 11.166, 10.796], [-4.362, 2.562, 10.797], [-6.129, 8.376, 10.894], [-1.819, 3.856, 10.925], [2.329, 9.403, 10.975], [-6.286, 4.51, 10.986], [1.986, 5.581, 12.798], [-0.053, 7.342, 12.974], [-1.179, 2.059, 12.958], [0.592, 9.857, 12.966], [-2.067, 9.023, 12.999], [-1.495, 11.628, 13.025], [-7.87, 4.661, 13.014], [-4.674, 8.162, 13.03], [-3.213, 3.825, 13.036], [-7.252, 7.309, 13.033], [-0.595, 4.696, 13.042], [-5.223, 5.547, 13.06], [-2.644, 6.42, 13.065], [2.696, 8.111, 13.06], [-4.013, 10.758, 13.099], [2.136, 9.643, 15.138], [0.376, 1.776, 15.147], [-6.326, 4.389, 15.161], [-1.06, 6.162, 15.154], [0.98, 4.41, 15.141], [-1.663, 3.514, 15.153], [-4.286, 2.626, 15.154], [1.534, 7.004, 15.145], [-5.17, 9.64, 15.161], [-5.733, 7.025, 15.165], [-3.693, 5.266, 15.181], [-4.549, 12.261, 15.182], [-3.115, 7.893, 15.211], [-0.496, 8.767, 15.216], [-2.5, 10.501, 15.243], [-7.866, 4.682, 17.351], [-4.082, 10.789, 17.358], [-4.67, 8.176, 17.358], [-5.249, 5.55, 17.355], [-1.168, 2.052, 17.346], [2.614, 8.168, 17.336], [2.033, 5.551, 17.347], [1.451, 2.931, 17.344], [-3.209, 3.796, 17.353], [0.586, 9.921, 17.353], [0.004, 7.296, 17.354], [-0.583, 4.675, 17.34], [-5.821, 2.933, 17.364], [-2.037, 9.037, 17.366], [-2.621, 6.42, 17.36], [-4.572, 12.262, 19.522], [-5.155, 9.639, 19.528], [-5.739, 7.018, 19.527], [-6.32, 4.397, 19.53], [2.132, 9.637, 19.522], [1.55, 7.017, 19.527], [0.964, 4.395, 19.522], [0.382, 1.775, 19.524], [-4.278, 2.645, 19.526], [-0.488, 8.763, 19.535], [-1.073, 6.142, 19.522], [-1.657, 3.522, 19.522], [-2.53, 10.513, 19.534], [-3.116, 7.888, 19.536], [-3.698, 5.269, 19.527], [-7.871, 4.675, 21.701], [-4.082, 10.791, 21.704], [-4.665, 8.169, 21.705], [-5.249, 5.552, 21.704], [-1.17, 2.054, 21.694], [2.62, 8.169, 21.701], [2.037, 5.547, 21.704], [1.452, 2.927, 21.702], [-3.21, 3.802, 21.697], [0.579, 9.918, 21.703], [-0.003, 7.294, 21.707], [-0.586, 4.677, 21.697], [-5.831, 2.928, 21.703], [-2.041, 9.043, 21.706], [-2.625, 6.421, 21.711], [-4.569, 12.259, 23.874], [-5.156, 9.633, 23.877], [-5.737, 7.019, 23.894], [-6.323, 4.4, 23.874], [2.125, 9.64, 23.863], [1.545, 7.01, 23.879], [0.965, 4.394, 23.877], [0.376, 1.77, 23.872], [-4.283, 2.644, 23.871], [-0.493, 8.762, 23.88], [-1.08, 6.144, 23.881], [-1.66, 3.526, 23.876], [-2.526, 10.509, 23.876], [-3.109, 7.886, 23.885], [-3.697, 5.275, 23.876]]}, "structure_relaxed_in_r2scan": {"lattice_angstrom": [[4.37, 8.74, 0.0], [-8.74, 4.37, 0.0], [-1.341, 6.055, 40.617]], "species": ["Os", "Os", "Os", "Os", "Os", "Os", "Os", "Os", "Os", "Os", "Os", "Os", "Os", "Os", "Os", "Os", "Os", "Os", "Os", "Os", "Os", "Os", "Os", "Os", "Os", "Al", "Os", "Al", "Os", "Os", "Al", "Sb", "Al", "Sb", "Sb", "Sb", "Sb", "Al", "Al", "Al", "Al", "Al", "Sb", "Sb", "Sb", "Sb", "Sb", "Al", "Al", "Al", "Al", "Al", "Sb", "Sb", "Sb", "Sb", "Sb", "Al", "Al", "Al", "Al", "Al", "Sb", "Sb", "Sb", "Sb", "Sb", "Al", "Al", "Al", "Al", "Al", "Sb", "Sb", "Sb", "Sb", "Sb", "Al", "Al", "Al", "Al", "Al", "Sb", "Sb", "Sb", "Sb", "Sb", "Al", "Al", "Al", "Al", "Al", "Sb", "Sb", "Sb", "Sb", "Sb", "Al", "Sb", "Sb", "Sb", "Sb", "Sb", "Al", "Al", "Al", "Al", "Os", "Os", "Os", "Os", "Al", "Os", "Os", "Os", "Os", "Os", "Os", "Os", "Os", "Os", "Os", "Os", "Os", "Os", "Os", "Os", "Os", "Os", "Os", "Os", "Os", "Os", "Os", "Os", "Os", "Os", "Os", "Os", "Os", "Os", "Os", "Os", "Os", "Os", "Os", "Os", "Os", "Os", "Os", "Os", "Os", "Os", "Os", "Os", "Os", "Os", "Os", "Os", "Os", "Os", "Os", "Os", "Os", "Os", "Os", "Os", "Os", "Os", "Os", "Os", "Os", "Os", "Os", "Os", "Os", "Os", "Os", "Os", "Os", "Os", "Os", "Os", "Os", "Os", "Os", "Os", "Os", "Os", "Os", "Os", "Os", "Os", "Os", "Os", "Os", "Os"], "cartesian_positions_angstrom": [[2.491, 6.467, -14.634], [-3.608, 11.701, -14.603], [-4.218, 9.091, -14.625], [-1.608, 9.946, -14.611], [0.461, 8.219, -14.61], [-3.312, 2.086, -14.612], [-4.78, 6.463, -14.6], [-0.119, 5.589, -14.611], [-2.744, 4.696, -14.589], [-2.171, 7.344, -14.597], [-7.41, 5.575, -14.567], [1.93, 3.84, -14.58], [-0.702, 2.953, -14.568], [-5.368, 3.812, -14.558], [3.079, 9.073, -14.508], [-1.179, 4.452, -12.516], [-3.249, 6.164, -12.498], [-5.264, 7.927, -12.49], [-3.816, 3.57, -12.481], [-5.829, 5.321, -12.473], [-8.437, 4.46, -12.458], [1.409, 5.298, -12.492], [0.853, 2.684, -12.457], [-0.641, 7.04, -12.484], [2.019, 7.923, -12.416], [0.008, 9.675, -12.422], [-2.674, 8.82, -12.43], [-4.729, 10.583, -12.399], [-1.715, 1.816, -12.36], [-2.045, 11.388, -12.385], [0.816, 6.657, -10.442], [-2.219, 7.189, -10.236], [-2.302, 9.97, -10.146], [-2.265, 3.706, -10.166], [2.021, 3.971, -10.158], [-6.537, 4.189, -10.107], [2.216, 9.081, -9.962], [-4.314, 8.878, -8.666], [-0.262, 8.976, -8.632], [-0.102, 4.351, -8.498], [-4.367, 4.371, -8.485], [-8.704, 4.367, -8.48], [-4.362, 2.239, -6.88], [-4.372, 6.652, -7.023], [-4.402, 10.939, -6.924], [0.007, 2.189, -6.932], [-0.018, 6.664, -7.031], [2.185, 6.555, -5.408], [-2.185, 2.185, -5.408], [-2.185, 6.555, -5.408], [-2.185, 10.925, -5.408], [-6.555, 6.555, -5.408], [2.185, 8.74, -3.863], [-2.185, 4.37, -3.863], [-2.185, 8.74, -3.863], [-6.555, 4.37, -3.863], [2.185, 4.37, -3.863], [-4.37, 8.74, -2.318], [0.0, 0.0, -2.318], [0.0, 4.37, -2.318], [0.0, 8.74, -2.318], [-4.37, 4.37, -2.318], [-4.37, 10.925, -0.772], [0.0, 2.185, -0.772], [0.0, 6.555, -0.772], [-4.37, 2.185, -0.772], [-4.37, 6.555, -0.772], [-2.185, 6.555, 0.772], [-2.185, 10.925, 0.772], [-6.555, 6.555, 0.772], [2.185, 6.555, 0.772], [-2.185, 2.185, 0.772], [-2.185, 8.74, 2.318], [-6.555, 4.37, 2.318], [2.185, 4.37, 2.318], [2.185, 8.74, 2.318], [-2.185, 4.37, 2.318], [0.0, 4.37, 3.863], [0.0, 8.74, 3.863], [-4.37, 4.37, 3.863], [-4.37, 8.74, 3.863], [-4.37, 13.11, 3.863], [0.0, 6.555, 5.408], [-4.37, 2.185, 5.408], [-4.37, 6.555, 5.408], [-4.37, 10.925, 5.408], [0.0, 2.185, 5.408], [-6.53, 6.566, 6.911], [2.192, 6.603, 6.999], [-2.236, 2.186, 6.943], [-2.192, 6.781, 7.002], [-2.143, 10.81, 7.023], [-5.841, 4.381, 8.31], [2.102, 4.349, 8.387], [-2.789, 4.459, 8.268], [1.709, 8.8, 8.482], [-2.46, 8.79, 8.803], [-0.386, 8.523, 10.596], [0.354, 1.981, 10.719], [0.228, 5.858, 10.7], [-4.108, 6.71, 10.774], [-5.074, 11.162, 10.814], [-4.331, 2.567, 10.809], [-6.205, 8.41, 10.941], [-2.208, 4.616, 10.93], [2.311, 9.339, 10.985], [-6.332, 4.478, 10.988], [1.994, 5.534, 12.94], [-0.037, 7.293, 13.011], [-1.181, 2.007, 13.013], [0.605, 9.853, 12.972], [-2.076, 8.993, 13.014], [-1.484, 11.606, 13.029], [-7.881, 4.645, 13.024], [-4.685, 8.126, 13.06], [-3.205, 3.751, 13.053], [-7.27, 7.265, 13.045], [-0.596, 4.667, 13.039], [-5.245, 5.512, 13.074], [-2.663, 6.379, 13.046], [2.684, 8.086, 13.09], [-4.018, 10.744, 13.122], [2.124, 9.605, 15.167], [0.378, 1.745, 15.165], [-6.328, 4.357, 15.168], [-1.078, 6.138, 15.138], [0.962, 4.369, 15.151], [-1.663, 3.489, 15.169], [-4.291, 2.597, 15.151], [1.528, 6.988, 15.162], [-5.155, 9.615, 15.166], [-5.745, 6.991, 15.179], [-3.697, 5.234, 15.169], [-4.552, 12.229, 15.19], [-3.125, 7.863, 15.217], [-0.493, 8.742, 15.211], [-2.508, 10.47, 15.245], [-7.865, 4.653, 17.326], [-4.089, 10.762, 17.357], [-4.673, 8.148, 17.341], [-5.252, 5.523, 17.324], [-1.172, 2.023, 17.319], [2.605, 8.142, 17.331], [2.031, 5.52, 17.318], [1.446, 2.901, 17.321], [-3.211, 3.769, 17.316], [0.581, 9.894, 17.347], [-0.006, 7.267, 17.343], [-0.589, 4.651, 17.313], [-5.828, 2.908, 17.354], [-2.041, 9.008, 17.344], [-2.622, 6.389, 17.343], [-4.576, 12.245, 19.515], [-5.17, 9.62, 19.507], [-5.745, 6.999, 19.536], [-6.328, 4.379, 19.518], [2.126, 9.621, 19.514], [1.54, 6.992, 19.523], [0.96, 4.378, 19.507], [0.377, 1.757, 19.514], [-4.279, 2.63, 19.506], [-0.492, 8.746, 19.526], [-1.085, 6.122, 19.499], [-1.666, 3.501, 19.536], [-2.538, 10.493, 19.523], [-3.127, 7.864, 19.526], [-3.701, 5.25, 19.507], [-7.874, 4.642, 21.687], [-4.085, 10.763, 21.683], [-4.662, 8.144, 21.687], [-5.252, 5.52, 21.682], [-1.174, 2.021, 21.673], [2.614, 8.139, 21.678], [2.031, 5.518, 21.682], [1.452, 2.898, 21.687], [-3.214, 3.769, 21.672], [0.573, 9.888, 21.694], [-0.011, 7.263, 21.69], [-0.587, 4.651, 21.675], [-5.834, 2.896, 21.682], [-2.045, 9.011, 21.659], [-2.622, 6.395, 21.71], [-4.576, 12.231, 23.875], [-5.164, 9.611, 23.863], [-5.743, 6.995, 23.876], [-6.326, 4.368, 23.859], [2.124, 9.611, 23.85], [1.543, 6.982, 23.886], [0.96, 4.369, 23.847], [0.376, 1.746, 23.838], [-4.286, 2.616, 23.858], [-0.497, 8.735, 23.891], [-1.086, 6.117, 23.869], [-1.662, 3.5, 23.878], [-2.531, 10.479, 23.868], [-3.11, 7.86, 23.877], [-3.698, 5.25, 23.841]]}}, {"contact_face": "(0001)", "contact_strains_percent": [5.1, -1.2], "area_angstrom2": 114.6, "formula": "Al52Os136Sb51", "electron_barrier_eV": 0.73, "hole_barrier_eV": 0.85, "interface_energy_J_per_m2": 1.42, "k_mesh": [4, 2, 1], "largest_force_eV_per_angstrom": 0.051, "relaxation_settled": true, "thickest_mixed_layer_angstrom": 0.0, "contact_atoms": 136, "contact_atoms_over_3.6_angstrom_from_the_semiconductors": 102, "structure_from_the_learned_potential": {"lattice_angstrom": [[4.37, 8.74, 0.0], [-8.74, 8.74, 0.0], [2.506, -4.726, 42.607]], "species": ["Os", "Os", "Os", "Os", "Os", "Os", "Os", "Os", "Os", "Os", "Os", "Os", "Os", "Os", "Os", "Os", "Os", "Os", "Os", "Os", "Os", "Os", "Os", "Os", "Os", "Os", "Os", "Os", "Os", "Os", "Os", "Os", "Os", "Os", "Al", "Al", "Al", "Al", "Al", "Al", "Al", "Al", "Sb", "Sb", "Sb", "Sb", "Sb", "Sb", "Sb", "Sb", "Sb", "Sb", "Al", "Al", "Al", "Al", "Al", "Al", "Sb", "Sb", "Sb", "Sb", "Sb", "Sb", "Al", "Al", "Al", "Al", "Al", "Al", "Sb", "Sb", "Sb", "Sb", "Sb", "Sb", "Al", "Al", "Al", "Al", "Al", "Al", "Sb", "Sb", "Sb", "Sb", "Sb", "Sb", "Al", "Al", "Al", "Al", "Al", "Al", "Sb", "Sb", "Sb", "Sb", "Sb", "Sb", "Al", "Al", "Al", "Al", "Al", "Al", "Sb", "Sb", "Sb", "Sb", "Sb", "Sb", "Al", "Al", "Al", "Al", "Al", "Al", "Sb", "Sb", "Sb", "Sb", "Sb", "Sb", "Al", "Sb", "Sb", "Sb", "Sb", "Sb", "Al", "Al", "Al", "Al", "Al", "Al", "Al", "Os", "Os", "Os", "Os", "Os", "Os", "Os", "Os", "Os", "Os", "Os", "Os", "Os", "Os", "Os", "Os", "Os", "Os", "Os", "Os", "Os", "Os", "Os", "Os", "Os", "Os", "Os", "Os", "Os", "Os", "Os", "Os", "Os", "Os", "Os", "Os", "Os", "Os", "Os", "Os", "Os", "Os", "Os", "Os", "Os", "Os", "Os", "Os", "Os", "Os", "Os", "Os", "Os", "Os", "Os", "Os", "Os", "Os", "Os", "Os", "Os", "Os", "Os", "Os", "Os", "Os", "Os", "Os", "Os", "Os", "Os", "Os", "Os", "Os", "Os", "Os", "Os", "Os", "Os", "Os", "Os", "Os", "Os", "Os", "Os", "Os", "Os", "Os", "Os", "Os", "Os", "Os", "Os", "Os", "Os", "Os", "Os", "Os", "Os", "Os", "Os", "Os"], "cartesian_positions_angstrom": [[-1.102, 13.754, -16.68], [0.174, 4.0, -16.683], [-6.545, 7.583, -16.674], [1.971, 6.048, -16.675], [-7.563, 10.164, -16.674], [-1.602, 1.92, -16.672], [-5.712, 12.197, -16.66], [-0.861, 6.566, -16.656], [-2.919, 11.677, -16.647], [0.944, 8.623, -16.656], [-3.661, 7.068, -16.646], [3.803, 8.083, -16.655], [-0.096, 11.192, -16.644], [-3.938, 14.283, -16.651], [-4.67, 9.649, -16.644], [-2.638, 4.507, -16.642], [-1.877, 9.127, -16.601], [0.434, 5.576, -14.63], [-6.27, 9.164, -14.614], [-5.278, 6.571, -14.593], [-2.624, 13.27, -14.588], [1.416, 3.008, -14.591], [-5.528, 13.827, -14.583], [1.232, 10.208, -14.571], [0.171, 12.775, -14.563], [-1.296, 3.475, -14.568], [2.251, 7.595, -14.562], [-0.323, 0.93, -14.551], [-2.363, 6.072, -14.511], [-0.521, 8.068, -14.492], [-1.634, 10.712, -14.469], [-3.444, 8.603, -14.462], [-4.482, 11.224, -14.446], [-3.662, 15.805, -14.431], [-5.927, 12.38, -12.576], [1.161, 8.623, -12.547], [-2.35, 4.498, -12.538], [-4.908, 9.612, -12.543], [-1.786, 8.999, -12.521], [-7.586, 8.723, -12.527], [-2.313, 14.634, -12.496], [-2.928, 11.832, -12.498], [-0.055, 2.557, -12.368], [-0.002, 11.269, -12.331], [-3.889, 6.87, -12.29], [-5.424, 15.302, -12.281], [-2.312, 13.165, -10.178], [2.134, 9.439, -10.054], [-6.469, 9.403, -10.045], [-2.083, 8.432, -9.976], [-6.487, 12.396, -9.952], [-2.229, 3.799, -9.911], [-0.027, 0.113, -8.572], [-0.099, 13.083, -8.552], [0.009, 4.308, -8.52], [-4.269, 8.775, -8.534], [0.04, 8.816, -8.479], [-4.361, 13.095, -8.493], [0.004, 2.19, -6.9], [0.044, 6.549, -7.013], [-0.039, 10.964, -6.91], [-4.396, 6.555, -7.017], [-4.337, 10.927, -6.927], [-4.382, 15.348, -7.04], [-6.555, 6.555, -5.408], [-6.555, 10.925, -5.408], [2.185, 6.555, -5.408], [-2.185, 2.185, -5.408], [-2.185, 6.555, -5.408], [-2.185, 10.925, -5.408], [-6.555, 8.74, -3.863], [2.185, 4.37, -3.863], [2.185, 8.74, -3.863], [-2.185, 4.37, -3.863], [-2.185, 8.74, -3.863], [-2.185, 13.11, -3.863], [-4.37, 4.37, -2.318], [-4.37, 8.74, -2.318], [-4.37, 13.11, -2.318], [0.0, 0.0, -2.318], [0.0, 4.37, -2.318], [0.0, 8.74, -2.318], [-4.37, 6.555, -0.772], [-4.37, 10.925, -0.772], [-4.37, 15.295, -0.772], [0.0, 2.185, -0.772], [0.0, 6.555, -0.772], [0.0, 10.925, -0.772], [-2.185, 2.185, 0.772], [-2.185, 6.555, 0.772], [-2.185, 10.925, 0.772], [-6.555, 6.555, 0.772], [-6.555, 10.925, 0.772], [2.185, 6.555, 0.772], [-2.185, 4.37, 2.318], [-2.185, 8.74, 2.318], [-2.185, 13.11, 2.318], [-6.555, 8.74, 2.318], [2.185, 4.37, 2.318], [2.185, 8.74, 2.318], [0.0, 0.0, 3.863], [0.0, 4.37, 3.863], [0.0, 8.74, 3.863], [-4.37, 4.37, 3.863], [-4.37, 8.74, 3.863], [-4.37, 13.11, 3.863], [0.0, 2.185, 5.408], [0.0, 6.555, 5.408], [0.0, 10.925, 5.408], [-4.37, 6.555, 5.408], [-4.37, 10.925, 5.408], [-4.37, 15.295, 5.408], [-6.557, 6.589, 6.926], [-6.572, 10.859, 6.869], [2.191, 6.581, 6.992], [-2.171, 2.259, 6.974], [-2.194, 6.56, 7.039], [-2.16, 10.812, 7.024], [-7.239, 8.766, 8.385], [2.913, 8.849, 8.418], [-1.913, 13.156, 8.415], [1.817, 4.236, 8.398], [-2.61, 8.668, 8.56], [-2.242, 4.353, 8.671], [-4.445, 13.25, 9.139], [0.082, 10.203, 10.836], [-4.731, 7.232, 10.884], [-4.649, 15.396, 10.88], [0.761, 6.311, 10.896], [-3.957, 11.269, 10.928], [-1.785, 8.035, 11.048], [-0.992, 3.802, 11.045], [2.895, 9.583, 11.036], [-7.108, 9.116, 11.043], [-3.664, 4.381, 11.064], [-6.806, 12.053, 11.068], [-2.215, 13.598, 11.111], [0.616, 4.443, 12.942], [-4.464, 17.247, 12.951], [-5.009, 5.424, 13.005], [1.371, 9.055, 13.064], [2.479, 6.441, 13.048], [-3.199, 7.482, 13.097], [-1.375, 9.54, 13.096], [-5.26, 12.612, 13.088], [-2.189, 4.909, 13.099], [-6.074, 8.016, 13.113], [-2.477, 12.07, 13.11], [-1.179, 2.326, 13.101], [-0.489, 6.99, 13.116], [-7.046, 10.549, 13.108], [0.365, 11.577, 13.138], [-3.482, 14.663, 13.139], [-4.265, 10.009, 13.184], [2.708, 8.013, 15.148], [0.121, 1.311, 15.162], [-6.848, 12.15, 15.172], [0.887, 5.96, 15.177], [-0.88, 3.904, 15.18], [1.665, 10.581, 15.187], [-2.157, 13.658, 15.2], [-2.94, 9.031, 15.21], [-0.15, 8.536, 15.202], [-4.761, 6.977, 15.211], [-3.755, 4.436, 15.207], [-1.175, 11.104, 15.214], [-3.246, 16.248, 15.204], [-5.043, 14.182, 15.203], [-3.993, 11.611, 15.215], [-5.82, 9.56, 15.222], [-1.96, 6.472, 15.239], [-3.481, 14.676, 17.347], [4.22, 8.516, 17.347], [-1.157, 2.343, 17.344], [1.414, 9.025, 17.345], [0.373, 11.603, 17.357], [-5.024, 5.431, 17.368], [-6.058, 7.995, 17.356], [-7.1, 10.582, 17.351], [0.633, 4.407, 17.345], [-2.191, 4.903, 17.359], [-3.232, 7.486, 17.37], [-4.25, 10.053, 17.363], [-5.298, 12.626, 17.353], [2.421, 6.468, 17.341], [-0.391, 6.972, 17.354], [-1.423, 9.543, 17.369], [-2.451, 12.114, 17.366], [-3.231, 16.24, 19.494], [0.112, 1.332, 19.496], [-0.906, 3.9, 19.499], [1.662, 10.587, 19.494], [-3.737, 4.418, 19.504], [-4.773, 6.99, 19.508], [-5.803, 9.562, 19.496], [-6.832, 12.133, 19.501], [0.888, 5.96, 19.499], [-1.935, 6.47, 19.5], [-2.97, 9.045, 19.506], [-4.004, 11.616, 19.5], [-5.032, 14.187, 19.493], [2.683, 8.017, 19.498], [-0.132, 8.53, 19.499], [-1.166, 11.102, 19.504], [-2.199, 13.673, 19.504], [-3.49, 14.683, 21.643], [4.228, 8.514, 21.642], [-1.169, 2.346, 21.649], [1.401, 9.03, 21.654], [0.376, 11.6, 21.65], [-5.024, 5.429, 21.651], [-6.061, 8.003, 21.644], [-7.09, 10.576, 21.646], [0.627, 4.404, 21.651], [-2.19, 4.911, 21.65], [-3.221, 7.483, 21.646], [-4.256, 10.057, 21.65], [-5.288, 12.629, 21.649], [2.425, 6.458, 21.649], [-0.395, 6.971, 21.648], [-1.424, 9.539, 21.645], [-2.458, 12.111, 21.642], [-3.234, 16.243, 23.784], [0.113, 1.331, 23.792], [-0.9, 3.9, 23.808], [1.66, 10.592, 23.795], [-3.735, 4.422, 23.796], [-4.766, 6.993, 23.786], [-5.812, 9.57, 23.777], [-6.84, 12.138, 23.799], [0.881, 5.956, 23.807], [-1.933, 6.466, 23.791], [-2.961, 9.04, 23.79], [-3.994, 11.62, 23.793], [-5.034, 14.19, 23.794], [2.693, 8.012, 23.792], [-0.151, 8.526, 23.797], [-1.177, 11.099, 23.782], [-2.201, 13.666, 23.781]]}, "structure_relaxed_in_r2scan": {"lattice_angstrom": [[4.37, 8.74, 0.0], [-8.74, 8.74, 0.0], [2.506, -4.706, 42.532]], "species": ["Os", "Os", "Os", "Os", "Os", "Os", "Os", "Os", "Os", "Os", "Os", "Os", "Os", "Os", "Os", "Os", "Os", "Os", "Os", "Os", "Os", "Os", "Os", "Os", "Os", "Os", "Os", "Os", "Os", "Os", "Os", "Os", "Os", "Os", "Al", "Al", "Al", "Al", "Al", "Al", "Al", "Al", "Sb", "Sb", "Sb", "Sb", "Sb", "Sb", "Sb", "Sb", "Sb", "Sb", "Al", "Al", "Al", "Al", "Al", "Al", "Sb", "Sb", "Sb", "Sb", "Sb", "Sb", "Al", "Al", "Al", "Al", "Al", "Al", "Sb", "Sb", "Sb", "Sb", "Sb", "Sb", "Al", "Al", "Al", "Al", "Al", "Al", "Sb", "Sb", "Sb", "Sb", "Sb", "Sb", "Al", "Al", "Al", "Al", "Al", "Al", "Sb", "Sb", "Sb", "Sb", "Sb", "Sb", "Al", "Al", "Al", "Al", "Al", "Al", "Sb", "Sb", "Sb", "Sb", "Sb", "Sb", "Al", "Al", "Al", "Al", "Al", "Al", "Sb", "Sb", "Sb", "Sb", "Sb", "Sb", "Al", "Sb", "Sb", "Sb", "Sb", "Sb", "Al", "Al", "Al", "Al", "Al", "Al", "Al", "Os", "Os", "Os", "Os", "Os", "Os", "Os", "Os", "Os", "Os", "Os", "Os", "Os", "Os", "Os", "Os", "Os", "Os", "Os", "Os", "Os", "Os", "Os", "Os", "Os", "Os", "Os", "Os", "Os", "Os", "Os", "Os", "Os", "Os", "Os", "Os", "Os", "Os", "Os", "Os", "Os", "Os", "Os", "Os", "Os", "Os", "Os", "Os", "Os", "Os", "Os", "Os", "Os", "Os", "Os", "Os", "Os", "Os", "Os", "Os", "Os", "Os", "Os", "Os", "Os", "Os", "Os", "Os", "Os", "Os", "Os", "Os", "Os", "Os", "Os", "Os", "Os", "Os", "Os", "Os", "Os", "Os", "Os", "Os", "Os", "Os", "Os", "Os", "Os", "Os", "Os", "Os", "Os", "Os", "Os", "Os", "Os", "Os", "Os", "Os", "Os", "Os"], "cartesian_positions_angstrom": [[-1.104, 13.728, -16.668], [0.176, 3.994, -16.671], [-6.518, 7.571, -16.67], [1.948, 6.025, -16.663], [-7.541, 10.132, -16.678], [-1.619, 1.894, -16.654], [-5.716, 12.184, -16.658], [-0.845, 6.536, -16.644], [-2.922, 11.665, -16.64], [0.937, 8.619, -16.649], [-3.681, 7.055, -16.649], [3.784, 8.067, -16.656], [-0.081, 11.176, -16.642], [-3.93, 14.257, -16.646], [-4.683, 9.636, -16.636], [-2.651, 4.498, -16.638], [-1.88, 9.104, -16.609], [0.422, 5.557, -14.602], [-6.256, 9.135, -14.602], [-5.261, 6.553, -14.603], [-2.616, 13.248, -14.585], [1.412, 2.976, -14.597], [-5.533, 13.81, -14.59], [1.201, 10.206, -14.565], [0.17, 12.74, -14.56], [-1.295, 3.45, -14.575], [2.232, 7.576, -14.563], [-0.307, 0.918, -14.576], [-2.371, 6.081, -14.525], [-0.516, 8.048, -14.505], [-1.621, 10.696, -14.496], [-3.44, 8.578, -14.472], [-4.483, 11.216, -14.458], [-3.678, 15.792, -14.477], [-5.96, 12.354, -12.58], [1.128, 8.628, -12.542], [-2.345, 4.508, -12.554], [-4.877, 9.586, -12.544], [-1.781, 8.936, -12.507], [-7.576, 8.711, -12.543], [-2.309, 14.618, -12.522], [-2.923, 11.802, -12.513], [-0.068, 2.538, -12.381], [-0.022, 11.246, -12.318], [-3.922, 6.822, -12.281], [-5.425, 15.297, -12.306], [-2.309, 13.171, -10.203], [2.137, 9.454, -10.026], [-6.477, 9.369, -10.02], [-2.042, 8.306, -9.952], [-6.488, 12.395, -9.937], [-2.234, 3.826, -9.918], [-0.032, 0.116, -8.55], [-0.115, 13.1, -8.557], [0.015, 4.314, -8.514], [-4.227, 8.774, -8.549], [0.038, 8.84, -8.453], [-4.355, 13.1, -8.49], [0.002, 2.2, -6.889], [0.04, 6.558, -6.999], [-0.036, 10.986, -6.901], [-4.394, 6.568, -7.006], [-4.332, 10.922, -6.931], [-4.385, 15.348, -7.022], [-6.555, 6.555, -5.408], [-6.555, 10.925, -5.408], [2.185, 6.555, -5.408], [-2.185, 2.185, -5.408], [-2.185, 6.555, -5.408], [-2.185, 10.925, -5.408], [-6.555, 8.74, -3.863], [2.185, 4.37, -3.863], [2.185, 8.74, -3.863], [-2.185, 4.37, -3.863], [-2.185, 8.74, -3.863], [-2.185, 13.11, -3.863], [-4.37, 4.37, -2.318], [-4.37, 8.74, -2.318], [-4.37, 13.11, -2.318], [0.0, 0.0, -2.318], [0.0, 4.37, -2.318], [0.0, 8.74, -2.318], [-4.37, 6.555, -0.772], [-4.37, 10.925, -0.772], [-4.37, 15.295, -0.772], [0.0, 2.185, -0.772], [0.0, 6.555, -0.772], [0.0, 10.925, -0.772], [-2.185, 2.185, 0.772], [-2.185, 6.555, 0.772], [-2.185, 10.925, 0.772], [-6.555, 6.555, 0.772], [-6.555, 10.925, 0.772], [2.185, 6.555, 0.772], [-2.185, 4.37, 2.318], [-2.185, 8.74, 2.318], [-2.185, 13.11, 2.318], [-6.555, 8.74, 2.318], [2.185, 4.37, 2.318], [2.185, 8.74, 2.318], [0.0, 0.0, 3.863], [0.0, 4.37, 3.863], [0.0, 8.74, 3.863], [-4.37, 4.37, 3.863], [-4.37, 8.74, 3.863], [-4.37, 13.11, 3.863], [0.0, 2.185, 5.408], [0.0, 6.555, 5.408], [0.0, 10.925, 5.408], [-4.37, 6.555, 5.408], [-4.37, 10.925, 5.408], [-4.37, 15.295, 5.408], [-6.554, 6.61, 6.93], [-6.569, 10.888, 6.876], [2.194, 6.572, 6.988], [-2.173, 2.266, 6.986], [-2.192, 6.568, 7.059], [-2.152, 10.808, 7.04], [-7.262, 8.79, 8.396], [2.914, 8.838, 8.43], [-1.866, 13.181, 8.418], [1.852, 4.262, 8.419], [-2.676, 8.676, 8.56], [-2.252, 4.354, 8.701], [-4.396, 13.184, 9.095], [0.065, 10.2, 10.876], [-4.748, 7.217, 10.913], [-4.651, 15.338, 10.917], [0.734, 6.371, 10.925], [-3.977, 11.28, 10.943], [-1.823, 8.045, 11.065], [-1.0, 3.846, 11.072], [2.894, 9.586, 11.071], [-7.115, 9.121, 11.079], [-3.662, 4.405, 11.1], [-6.826, 12.088, 11.107], [-2.216, 13.588, 11.141], [0.58, 4.45, 12.983], [-4.477, 17.242, 12.984], [-5.014, 5.419, 13.048], [1.351, 9.063, 13.085], [2.484, 6.428, 13.057], [-3.216, 7.487, 13.125], [-1.38, 9.547, 13.131], [-5.247, 12.601, 13.103], [-2.193, 4.903, 13.12], [-6.07, 8.012, 13.129], [-2.512, 12.071, 13.14], [-1.181, 2.327, 13.109], [-0.511, 6.998, 13.137], [-7.062, 10.551, 13.127], [0.355, 11.58, 13.164], [-3.49, 14.659, 13.171], [-4.279, 10.023, 13.206], [2.689, 8.007, 15.158], [0.112, 1.323, 15.176], [-6.85, 12.15, 15.182], [0.87, 5.973, 15.187], [-0.908, 3.903, 15.198], [1.66, 10.582, 15.192], [-2.178, 13.659, 15.218], [-2.96, 9.04, 15.225], [-0.153, 8.533, 15.207], [-4.778, 6.986, 15.228], [-3.748, 4.434, 15.226], [-1.187, 11.111, 15.228], [-3.241, 16.244, 15.219], [-5.047, 14.178, 15.214], [-4.016, 11.612, 15.236], [-5.826, 9.562, 15.231], [-1.968, 6.468, 15.248], [-3.484, 14.68, 17.336], [4.207, 8.522, 17.314], [-1.163, 2.345, 17.321], [1.412, 9.03, 17.329], [0.369, 11.603, 17.334], [-5.037, 5.434, 17.341], [-6.06, 8.002, 17.342], [-7.114, 10.588, 17.331], [0.624, 4.413, 17.314], [-2.195, 4.911, 17.346], [-3.244, 7.494, 17.343], [-4.261, 10.062, 17.346], [-5.313, 12.633, 17.332], [2.407, 6.473, 17.321], [-0.39, 6.974, 17.327], [-1.43, 9.546, 17.341], [-2.463, 12.117, 17.342], [-3.242, 16.243, 19.475], [0.104, 1.332, 19.476], [-0.91, 3.902, 19.478], [1.659, 10.59, 19.475], [-3.743, 4.419, 19.474], [-4.775, 6.99, 19.493], [-5.809, 9.563, 19.471], [-6.839, 12.132, 19.477], [0.881, 5.962, 19.483], [-1.94, 6.477, 19.478], [-2.973, 9.047, 19.486], [-4.012, 11.62, 19.483], [-5.039, 14.19, 19.466], [2.68, 8.015, 19.479], [-0.141, 8.528, 19.477], [-1.174, 11.101, 19.482], [-2.204, 13.674, 19.483], [-3.493, 14.683, 21.612], [4.223, 8.519, 21.602], [-1.173, 2.348, 21.612], [1.4, 9.031, 21.619], [0.37, 11.598, 21.611], [-5.029, 5.429, 21.614], [-6.065, 8.003, 21.611], [-7.092, 10.577, 21.616], [0.626, 4.406, 21.615], [-2.198, 4.914, 21.616], [-3.229, 7.487, 21.61], [-4.264, 10.058, 21.616], [-5.297, 12.633, 21.612], [2.419, 6.458, 21.612], [-0.397, 6.972, 21.615], [-1.425, 9.544, 21.611], [-2.463, 12.115, 21.609], [-3.246, 16.242, 23.761], [0.11, 1.332, 23.758], [-0.91, 3.903, 23.768], [1.656, 10.585, 23.756], [-3.73, 4.416, 23.751], [-4.763, 6.99, 23.758], [-5.818, 9.565, 23.74], [-6.836, 12.131, 23.765], [0.883, 5.957, 23.776], [-1.939, 6.469, 23.757], [-2.964, 9.039, 23.754], [-4.006, 11.619, 23.759], [-5.038, 14.19, 23.755], [2.694, 8.01, 23.757], [-0.154, 8.523, 23.757], [-1.176, 11.102, 23.754], [-2.208, 13.667, 23.75]]}}, {"contact_face": "(10-10)", "contact_strains_percent": [6.4, 1.2], "area_angstrom2": 76.4, "formula": "Al38Os68Sb35", "electron_barrier_eV": 1.12, "hole_barrier_eV": 0.45, "interface_energy_J_per_m2": 1.27, "rough_electron_barriers_at_the_semiconductors_upper_and_lower_faces_from_the_field_in_its_middle_eV": [1.29, 0.95], "k_mesh": [4, 4, 1], "largest_force_eV_per_angstrom": 0.057, "relaxation_settled": true, "thickest_mixed_layer_angstrom": 2.0, "contact_atoms": 68, "contact_atoms_over_3.6_angstrom_from_the_semiconductors": 37, "structure_from_the_learned_potential": {"lattice_angstrom": [[8.74, 0.0, 0.0], [0.0, 8.74, 0.0], [-0.769, 0.516, 39.295]], "species": ["Os", "Os", "Os", "Os", "Os", "Os", "Os", "Os", "Os", "Os", "Os", "Os", "Os", "Os", "Os", "Os", "Os", "Os", "Os", "Os", "Os", "Os", "Os", "Os", "Al", "Al", "Os", "Sb", "Sb", "Al", "Al", "Al", "Sb", "Sb", "Sb", "Sb", "Sb", "Al", "Al", "Al", "Al", "Sb", "Sb", "Sb", "Sb", "Al", "Al", "Al", "Al", "Sb", "Sb", "Sb", "Sb", "Al", "Al", "Al", "Al", "Sb", "Sb", "Sb", "Sb", "Al", "Al", "Al", "Al", "Sb", "Sb", "Sb", "Sb", "Al", "Al", "Al", "Al", "Sb", "Sb", "Sb", "Sb", "Al", "Al", "Al", "Al", "Sb", "Sb", "Sb", "Sb", "Al", "Al", "Sb", "Os", "Sb", "Sb", "Al", "Al", "Sb", "Al", "Al", "Al", "Al", "Al", "Os", "Os", "Os", "Os", "Os", "Os", "Os", "Os", "Os", "Os", "Os", "Os", "Os", "Os", "Os", "Os", "Os", "Os", "Os", "Os", "Os", "Os", "Os", "Os", "Os", "Os", "Os", "Os", "Os", "Os", "Os", "Os", "Os", "Os", "Os", "Os", "Os", "Os", "Os", "Os", "Os", "Os"], "cartesian_positions_angstrom": [[6.754, 4.12, -17.249], [0.954, 4.125, -17.227], [3.82, 4.12, -17.227], [6.753, 8.49, -17.204], [0.958, 8.484, -17.195], [3.822, 8.492, -17.192], [8.244, 1.93, -16.484], [2.395, 1.943, -16.47], [2.382, 6.3, -16.465], [5.275, 6.316, -16.47], [8.21, 6.309, -16.466], [5.287, 1.931, -16.471], [5.369, 4.129, -14.962], [8.148, 4.124, -14.96], [8.24, 8.475, -14.943], [2.391, 4.125, -14.92], [2.384, 8.492, -14.911], [5.281, 8.504, -14.916], [6.794, 1.946, -14.223], [6.731, 6.302, -14.163], [1.0, 1.96, -14.165], [3.781, 6.288, -14.148], [3.838, 1.955, -14.111], [0.933, 6.28, -14.11], [0.624, 4.011, -12.74], [4.167, 4.221, -12.716], [6.737, 4.093, -12.596], [8.289, 0.643, -12.41], [5.158, 7.629, -12.352], [5.45, 1.886, -12.121], [2.432, 1.845, -12.025], [2.345, 6.496, -12.015], [8.063, 6.35, -11.799], [2.303, 4.234, -10.304], [2.226, 8.608, -10.19], [6.65, 3.808, -9.936], [6.384, 0.88, -9.739], [0.031, 0.053, -8.603], [4.389, 4.312, -8.539], [0.148, 4.304, -8.516], [4.226, 0.046, -8.422], [4.384, 6.532, -7.006], [4.32, 2.219, -6.887], [-0.008, 6.566, -7.054], [0.058, 2.159, -6.931], [6.555, 2.185, -5.408], [6.555, 6.555, -5.408], [2.185, 2.185, -5.408], [2.185, 6.555, -5.408], [6.555, 4.37, -3.863], [6.555, 0.0, -3.863], [2.185, 4.37, -3.863], [2.185, 0.0, -3.863], [0.0, 0.0, -2.318], [0.0, 4.37, -2.318], [4.37, 0.0, -2.318], [4.37, 4.37, -2.318], [0.0, 2.185, -0.772], [0.0, 6.555, -0.772], [4.37, 2.185, -0.772], [4.37, 6.555, -0.772], [2.185, 6.555, 0.772], [2.185, 2.185, 0.772], [6.555, 6.555, 0.772], [6.555, 2.185, 0.772], [2.185, 0.0, 2.318], [2.185, 4.37, 2.318], [6.555, 0.0, 2.318], [6.555, 4.37, 2.318], [4.37, 4.37, 3.863], [4.37, 0.0, 3.863], [0.0, 4.37, 3.863], [0.0, 0.0, 3.863], [4.37, 6.555, 5.408], [4.37, 2.185, 5.408], [0.0, 6.555, 5.408], [0.0, 2.185, 5.408], [6.531, 2.249, 7.002], [6.523, 6.472, 7.039], [2.195, 2.254, 6.942], [2.196, 6.493, 6.906], [2.493, 8.728, 8.347], [2.565, 4.412, 8.488], [6.186, -0.005, 8.532], [6.376, 4.318, 8.798], [0.04, 0.149, 9.067], [0.174, 4.634, 9.466], [3.246, 1.749, 11.061], [7.39, 0.282, 11.111], [0.242, 2.494, 11.123], [0.288, 6.787, 11.153], [5.941, 2.376, 11.279], [5.793, 7.133, 11.422], [3.078, 4.772, 12.506], [3.077, 0.009, 13.008], [6.048, 4.644, 13.075], [0.2, 0.286, 13.094], [5.914, 0.336, 13.136], [0.093, 4.61, 13.128], [7.43, 2.46, 13.391], [7.455, 6.836, 13.447], [1.698, 2.461, 13.468], [4.554, 6.773, 13.505], [1.569, 6.785, 13.528], [4.475, 2.523, 13.533], [1.634, 0.278, 15.172], [1.635, 4.625, 15.172], [4.505, 0.276, 15.18], [4.525, 4.634, 15.177], [7.445, 0.276, 15.205], [7.436, 4.64, 15.203], [5.976, 6.829, 15.826], [0.171, 6.825, 15.828], [0.17, 2.452, 15.828], [5.98, 2.451, 15.838], [3.067, 6.822, 15.84], [3.077, 2.453, 15.857], [0.166, 0.267, 17.429], [0.176, 4.638, 17.418], [5.981, 0.266, 17.435], [5.968, 4.64, 17.424], [3.067, 0.265, 17.439], [3.073, 4.642, 17.434], [7.448, 2.458, 18.183], [7.441, 6.819, 18.187], [4.535, 2.452, 18.187], [4.53, 6.825, 18.19], [1.604, 2.454, 18.177], [1.611, 6.823, 18.18], [7.448, 0.269, 19.755], [7.45, 4.637, 19.758], [4.528, 0.268, 19.759], [4.528, 4.638, 19.755], [1.616, 0.267, 19.748], [1.614, 4.638, 19.747], [5.985, 2.446, 20.504], [5.987, 6.829, 20.506], [3.069, 2.448, 20.496], [3.066, 6.829, 20.504], [0.171, 2.447, 20.504], [0.16, 6.828, 20.5]]}, "structure_relaxed_in_r2scan": {"lattice_angstrom": [[8.74, 0.0, 0.0], [0.0, 8.74, 0.0], [-0.772, 0.534, 39.267]], "species": ["Os", "Os", "Os", "Os", "Os", "Os", "Os", "Os", "Os", "Os", "Os", "Os", "Os", "Os", "Os", "Os", "Os", "Os", "Os", "Os", "Os", "Os", "Os", "Os", "Al", "Al", "Os", "Sb", "Sb", "Al", "Al", "Al", "Sb", "Sb", "Sb", "Sb", "Sb", "Al", "Al", "Al", "Al", "Sb", "Sb", "Sb", "Sb", "Al", "Al", "Al", "Al", "Sb", "Sb", "Sb", "Sb", "Al", "Al", "Al", "Al", "Sb", "Sb", "Sb", "Sb", "Al", "Al", "Al", "Al", "Sb", "Sb", "Sb", "Sb", "Al", "Al", "Al", "Al", "Sb", "Sb", "Sb", "Sb", "Al", "Al", "Al", "Al", "Sb", "Sb", "Sb", "Sb", "Al", "Al", "Sb", "Os", "Sb", "Sb", "Al", "Al", "Sb", "Al", "Al", "Al", "Al", "Al", "Os", "Os", "Os", "Os", "Os", "Os", "Os", "Os", "Os", "Os", "Os", "Os", "Os", "Os", "Os", "Os", "Os", "Os", "Os", "Os", "Os", "Os", "Os", "Os", "Os", "Os", "Os", "Os", "Os", "Os", "Os", "Os", "Os", "Os", "Os", "Os", "Os", "Os", "Os", "Os", "Os", "Os"], "cartesian_positions_angstrom": [[6.768, 4.11, -17.244], [0.961, 4.116, -17.215], [3.837, 4.107, -17.209], [6.759, 8.48, -17.206], [0.973, 8.478, -17.194], [3.832, 8.481, -17.187], [8.257, 1.924, -16.484], [2.408, 1.934, -16.458], [2.388, 6.293, -16.445], [5.292, 6.307, -16.462], [8.224, 6.3, -16.456], [5.295, 1.924, -16.463], [5.402, 4.117, -14.972], [8.137, 4.112, -14.971], [8.252, 8.466, -14.975], [2.401, 4.114, -14.924], [2.391, 8.482, -14.928], [5.295, 8.492, -14.942], [6.816, 1.916, -14.238], [6.739, 6.294, -14.169], [1.007, 1.968, -14.202], [3.792, 6.257, -14.176], [3.841, 1.954, -14.141], [0.949, 6.255, -14.144], [0.626, 3.991, -12.747], [4.183, 4.203, -12.73], [6.753, 4.072, -12.587], [8.331, 0.605, -12.469], [5.151, 7.638, -12.416], [5.483, 1.87, -12.142], [2.437, 1.833, -12.062], [2.339, 6.501, -12.04], [8.038, 6.298, -11.798], [2.297, 4.235, -10.306], [2.22, 8.613, -10.199], [6.642, 3.807, -9.952], [6.398, 0.886, -9.741], [0.027, 0.05, -8.604], [4.388, 4.318, -8.541], [0.137, 4.331, -8.536], [4.238, 0.047, -8.426], [4.374, 6.53, -6.996], [4.315, 2.22, -6.89], [0.002, 6.573, -7.035], [0.053, 2.175, -6.944], [6.555, 2.185, -5.408], [6.555, 6.555, -5.408], [2.185, 2.185, -5.408], [2.185, 6.555, -5.408], [6.555, 4.37, -3.863], [6.555, 0.0, -3.863], [2.185, 4.37, -3.863], [2.185, 0.0, -3.863], [0.0, 0.0, -2.318], [0.0, 4.37, -2.318], [4.37, 0.0, -2.318], [4.37, 4.37, -2.318], [0.0, 2.185, -0.772], [0.0, 6.555, -0.772], [4.37, 2.185, -0.772], [4.37, 6.555, -0.772], [2.185, 6.555, 0.772], [2.185, 2.185, 0.772], [6.555, 6.555, 0.772], [6.555, 2.185, 0.772], [2.185, 0.0, 2.318], [2.185, 4.37, 2.318], [6.555, 0.0, 2.318], [6.555, 4.37, 2.318], [4.37, 4.37, 3.863], [4.37, 0.0, 3.863], [0.0, 4.37, 3.863], [0.0, 0.0, 3.863], [4.37, 6.555, 5.408], [4.37, 2.185, 5.408], [0.0, 6.555, 5.408], [0.0, 2.185, 5.408], [6.535, 2.233, 7.02], [6.527, 6.485, 7.055], [2.196, 2.236, 6.945], [2.193, 6.476, 6.902], [2.475, 8.694, 8.345], [2.566, 4.391, 8.519], [6.139, -0.01, 8.584], [6.334, 4.312, 8.827], [0.024, 0.114, 9.066], [0.155, 4.641, 9.456], [3.246, 1.667, 11.077], [7.393, 0.293, 11.141], [0.234, 2.5, 11.131], [0.291, 6.809, 11.188], [5.927, 2.381, 11.282], [5.749, 7.16, 11.412], [3.086, 4.752, 12.607], [3.085, 0.011, 13.012], [6.036, 4.654, 13.059], [0.23, 0.292, 13.096], [5.895, 0.342, 13.123], [0.128, 4.612, 13.122], [7.433, 2.455, 13.43], [7.46, 6.846, 13.47], [1.708, 2.478, 13.461], [4.574, 6.79, 13.547], [1.576, 6.796, 13.557], [4.511, 2.535, 13.531], [1.644, 0.29, 15.167], [1.65, 4.622, 15.165], [4.52, 0.276, 15.175], [4.534, 4.646, 15.182], [7.449, 0.286, 15.195], [7.442, 4.643, 15.184], [5.999, 6.839, 15.802], [0.167, 6.835, 15.786], [0.171, 2.458, 15.79], [5.992, 2.457, 15.794], [3.073, 6.834, 15.814], [3.096, 2.456, 15.81], [0.182, 0.274, 17.394], [0.193, 4.647, 17.387], [5.987, 0.273, 17.405], [5.978, 4.648, 17.398], [3.076, 0.277, 17.418], [3.077, 4.649, 17.402], [7.465, 2.462, 18.16], [7.456, 6.826, 18.176], [4.532, 2.458, 18.172], [4.535, 6.836, 18.179], [1.622, 2.461, 18.165], [1.622, 6.832, 18.174], [7.454, 0.278, 19.739], [7.464, 4.645, 19.731], [4.544, 0.277, 19.739], [4.536, 4.646, 19.729], [1.62, 0.274, 19.731], [1.623, 4.645, 19.732], [5.996, 2.455, 20.475], [5.998, 6.835, 20.481], [3.087, 2.459, 20.476], [3.074, 6.83, 20.483], [0.18, 2.457, 20.476], [0.163, 6.837, 20.481]]}}], "notes_on_the_results": {"notes": ["in 1 of its 3 cells the two crystals have mixed, so the interface isn't abrupt: the barrier there is that of the mixed layer found, and not of the contact's own crystal and face, and the interface energy includes the heat of that reaction, as far as this thin cell and short search let it go", "the search could add or remove atoms at the chemical potentials given, as if from a reservoir, and the interface energy includes what that gained; had the two crystals been their only source, with pure elements left over, the same cells would give 1.48 J/m², or less if those elements reacted in turn"]}, "run_times": ["structure search with the learned potential PET-MAD, 4 runs (141 to 239 atoms): 842 to 1,165 s each on 16 vCPUs (AMD EPYC, Intel Xeon).", "r²SCAN relaxation in our DFT code, 2 runs (197 to 239 atoms): 339 to 577 s each on 60 vCPUs (AMD EPYC, Intel Xeon).", "r²SCAN single point in our DFT code (197 atoms): 687 s on 60 vCPUs (AMD EPYC).", "r²SCAN single point in our DFT code (239 atoms): 187 s on 60 vCPUs (Intel Xeon).", "r²SCAN relaxation in our DFT code (141 atoms): 474 s on 16 vCPUs (Intel Xeon).", "r²SCAN single point in our DFT code (141 atoms): 230 s on 16 vCPUs (AMD EPYC)."]}